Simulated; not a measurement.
{"formula": "CoGeON", "space_group": "P4/mmm", "property": "lattice thermal conductivity", "of": {"temperature_K": 300}, "method": {"name": "harmonic phonons by finite displacements in r²SCAN", "program": "Our DFT code for the forces and phonopy 4.13 for the interpolation, with our own scripts for the force constants and sums", "known_error": "In our tests of r²SCAN, 11 of 136 crystals with a measured structure had an imaginary mode, and in 7 crystals whose lowest mode was at 20i to 73i cm⁻¹, VASP's lay within 9 cm⁻¹ of it."}, "notes": ["The electrons are smeared by 0.15 eV, which weakens any anomaly that comes from the Fermi surface.", "The modes are counted in a larger cell than the crystal's primitive one, and each wave holds several of the crystal's own. So Γ, the zone's boundary and a wave that doubles the cell are here the larger cell's, and no frequency counts as the crystal's value at one of those.", "The k-points can move a metal's low modes far: in our tests a denser mesh raised one by half in one metal, and made a large imaginary one real in another.", "Wavevectors q are in the reciprocal axes of the conventional cell.", "The remaining notes are on the crystal's structure and ground state.", "r²SCAN can give a metal moments that are too large, or that the real one lacks, and can choose the wrong order."], "caution": "Some of these results are doubtful; see the notes after them.", "values": {"conductivity_W_per_m_K": null}, "structure": {"cell": {"a": 2.995, "c": 4.375}, "sites": [["Co", "1a", 0, 0, 0], ["Ge", "1d", 0.5, 0.5, 0.5], ["O", "1c", 0.5, 0.5, 0], ["N", "1b", 0, 0, 0.5]], "relaxed_in": "r²SCAN", "starting_structure": "a calculated one from the Open Quantum Materials Database"}, "ground_state": {"method": "r²SCAN", "program": "our DFT code", "energy_above_hull_meV_per_atom": 530, "magnetic_order": "antiferromagnetic"}, "notes_on_the_results": {"notes": ["No conductivity was calculated, since the Boltzmann equation needs every phonon to be real.", "The imaginary modes weren't calculated again with more k-points, although too few can make one where the bands are steep.", "There are imaginary modes at 8 of the 8 wavevectors that were calculated. The lowest calculated mode is 371i cm⁻¹ at q = (1/2, 0, 1/2). It has 52% of its kinetic energy on O and 48% on N. So in r²SCAN the crystal would distort at 0 K, but that functional can invent such a mode in a magnetic metal. In our test it gave a stable ferromagnet (hcp Co) a mode of about 250i cm⁻¹ in two codes, where PBEsol has a real one at 266 cm⁻¹.", "The remaining notes are on the crystal's structure and ground state.", "In its magnetic order, a distortion strains the crystal by up to 0.3% and shifts atoms by up to 0.09 Å, which is averaged out in the structure that is given."]}, "run_times": {"this_property": ["Our DFT code, r²SCAN single point, 37 runs (spin-polarised): from 27 s (16 atoms, 576 k-points) to 5.5 min (32 atoms, 288 k-points) on 16 vCPUs, summing to 85 min.", "phonopy, phonon spectrum and thermal properties from given force constants (8 atoms): 2 s on 4 vCPUs (AMD EPYC).", "phonopy, phonon density of states from given force constants (8 atoms): 2 s on 4 vCPUs (AMD EPYC).", "Together these used 23 vCPU-hours."]}}